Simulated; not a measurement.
{"formula": "Co2ZnAl", "space_group": "Fm-3m", "property": "magnetic ground state among collinear orders", "method": {"name": "r²SCAN", "program": "dft", "known_error": "On metals of V to Ni other than oxides and halides in our tests, it told rightly whether a magnet has a net moment or is an antiferromagnet in 82 of 96, made strong magnets' net moments 14% too large on average, and gave moments to 13 of 22 that have no magnetic order. Its competing phases and elements may have used any of our builds. Put on one zero, their energies agreed within 0.13 meV per atom in nine of ten, but about one magnetic run in fifty ended in another state."}, "notes": ["The moments are spins alone, and a site's is that within a sphere whose radius is about 0.4 of its atom's shortest bond.", "r²SCAN puts the magnetic metals Cr, Fe and Co too low in energy beside many of their compounds, so one that has been made can seem unstable, most of all where that element is among its competing phases.", "Plain r²SCAN's moments in the antiferromagnetic metals that we tested were about right where the measured ones are large, but 1 to 2 μB too high where those are about 2 μB or less. Plain r²SCAN also gives moments, small or large, to many metals that have no magnetic order."], "caution": "Some of these results are doubtful; see the notes after them.", "structure": {"cell": {"a": 5.685}, "sites": [["Co", "8c", 0.25, 0.25, 0.25], ["Zn", "4a", 0, 0, 0], ["Al", "4b", 0.5, 0.5, 0.5]], "relaxed_in": "r²SCAN", "starting_structure": "a calculated one from the Alexandria database"}, "values": {"magnetic_order": "antiferromagnetic", "kind_of_order_is_decided_in_this_method": true, "net_moment_μB_per_formula_unit": 0.0, "site_moments_μB": {"Co": [0.7, -0.7]}, "list_of_orders": [{"order": "the ground state's order (spins opposed in half of the Co–Co pairs at 2.83 Å)", "energy_meV_per_magnetic_atom": -14.5}, {"order": "no moments", "energy_meV_per_magnetic_atom": 0}]}, "ground_state": {"method": "r²SCAN", "program": "dft", "energy_above_hull_meV_per_atom": 96}, "notes_on_the_results": {"notes": ["By their coarse meshes of k-points, the list's energies can be several meV off.", "Spins are opposed in half of the Co–Co pairs at 2.84 Å and in half at 4.02 Å. The spins form (111) layers 1.6 Å apart, two up and two down.", "This is the lowest state found from eight collinear starts. The list's distances and energies, per Co, are from rougher runs with fewer k-points, on the structure relaxed from parallel spins. With the two compared states relaxed and with the full k-points, this state lies 17.1 meV per Co below the state without moments. The list leaves out further states, from −6.2 up."]}}